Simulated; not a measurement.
{"material": "amorphous Sb₃₀Se₄₁S₂₉", "nominal_atomic_percent": {"S": 29.0, "Sb": 30.0, "Se": 41.0}, "how_its_cells_were_made": "A learned potential (a NEP) cooled 6 melts of about 100 atoms (starting temperature 1200 K) at 0.7 K/ps, under 0.3 GPa, and another, PET-MAD, annealed them. VASP, in r²SCAN+rVV10 without spin, then relaxed each glass's atoms and volume at 0 K. The melts were cooled under a load, which was chosen to bring six trial glasses near their measured densities. So fast a quench leaves more disorder than a real glass has, and the composition may really crystallise or unmix.", "cell": "Number 4 of 6. One cell's values scatter about the glass's.", "atoms_in_the_cell": {"S": 29, "Sb": 30, "Se": 41}, "structure": {"method": "A learned potential's quench, last relaxed in r²SCAN+rVV10 by our DFT code.", "cubic_cell_side_angstrom": 14.298, "positions_angstrom": {"S": [[4.3, 0.8, 14.02], [5.44, 12.22, 10.79], [2.33, 7.91, 6.36], [13.34, 9.82, 0.76], [0.76, 5.11, 8.74], [9.31, 13.43, 1.52], [3.62, 0.72, 6.22], [13.19, 7.99, 8.55], [0.47, 9.06, 3.76], [6.59, 12.78, 14.09], [10.17, 6.78, 11.16], [9.16, 1.58, 8.49], [5.8, 8.42, 5.39], [7.43, 11.54, 6.37], [9.58, 5.26, 6.18], [8.75, 13.09, 10.8], [8.99, 0.36, 5.1], [2.81, 6.34, 3.01], [7.49, 3.8, 3.03], [5.49, 1.38, 9.38], [2.24, 12.23, 4.51], [7.97, 7.86, 8.62], [10.46, 0.61, 2.32], [11.88, 4.27, 13.67], [3.82, 9.57, 0.95], [13.74, 10.01, 11.46], [0.88, 13.34, 7.54], [0.26, 2.43, 6.31], [6.57, 2.83, 6.07]], "Sb": [[4.32, 1.88, 4.16], [11.66, 1.92, 0.57], [7.71, 6.71, 10.76], [1.71, 6.96, 0.86], [2.92, 8.57, 4.06], [2.38, 3.37, 7.95], [10.75, 0.83, 6.76], [4.76, 10.65, 12.95], [6.45, 0.7, 1.04], [0.06, 4.14, 12.87], [10.52, 7.72, 8.72], [1.33, 0.23, 5.35], [0.88, 4.12, 4.5], [7.82, 10.98, 9.98], [7.13, 5.2, 6.64], [9.44, 12.17, 5.14], [2.08, 6.08, 10.55], [13.26, 0.33, 11.53], [5.72, 3.51, 10.52], [2.29, 12.59, 10.45], [5.74, 10.8, 4.72], [10.61, 3.42, 11.61], [7.05, 0.88, 7.45], [13.59, 11.51, 13.38], [12.76, 6.6, 3.03], [0.51, 11.14, 2.5], [1.58, 11.14, 6.63], [4.43, 8.48, 7.51], [6.73, 13.99, 11.9], [10.43, 9.28, 12.23]], "Se": [[5.58, 14.0, 3.25], [9.98, 1.27, 12.93], [10.79, 5.19, 7.99], [14.12, 11.59, 9.94], [12.96, 11.84, 4.25], [13.87, 0.97, 14.05], [14.2, 6.59, 12.11], [4.41, 5.05, 8.88], [10.43, 7.96, 0.95], [13.6, 6.03, 5.43], [4.05, 11.09, 7.59], [10.91, 11.98, 13.13], [10.69, 8.18, 3.34], [10.64, 11.69, 1.17], [3.15, 4.51, 5.75], [3.82, 6.23, 13.75], [3.02, 2.49, 0.33], [10.83, 12.55, 7.28], [5.72, 8.65, 1.66], [7.98, 4.32, 9.56], [10.94, 4.71, 3.0], [12.7, 2.55, 10.31], [13.18, 14.13, 4.27], [1.46, 0.73, 11.0], [8.46, 6.86, 0.43], [10.58, 10.39, 9.89], [12.38, 2.9, 2.98], [7.84, 9.61, 12.26], [7.16, 10.31, 2.52], [5.65, 3.58, 1.91], [8.76, 4.45, 0.01], [2.43, 11.82, 12.93], [0.68, 4.57, 1.07], [10.86, 8.92, 6.25], [2.47, 8.64, 9.93], [3.15, 4.18, 12.85], [12.74, 9.75, 7.4], [1.98, 1.31, 3.05], [7.26, 5.78, 3.97], [6.59, 4.1, 13.8], [4.57, 8.73, 11.01]]}}, "density": {"method": "The volume that VASP's r²SCAN+rVV10 gave after the learned potential's quench.", "known_error": "It was about 4% under the measured density in 32 chalcogenide glasses and films.", "g_per_cm3": 4.44}, "thermal_conductivity": {"method": "Calculated by the harmonic theory of Allen and Feldman, in r²SCAN+rVV10 without spin, by our plane-wave PAW DFT code. That relaxed the cell's atoms again at its volume, to 0.003 eV/Å, and found its force constants by perturbation theory, at 300 eV and Γ. They were interpolated to 4×4×4 wavevectors. The long-ranged forces of the Born charges are left out in this cell, where the filled and empty levels at that k-point, which may be a defect's, lie within 0.5 eV, and the levels there are smeared by 0.05 eV. A mode's diffusivity sums its couplings to the others by the heat flux, and we gave that sum's delta function a Gaussian's standard deviation of 0.41 meV, which is four spacings of the lower half of the modes. The modes have Bose–Einstein statistics, and the structure is frozen at every temperature. Anharmonicity, the long free paths of sound waves, any electrons' heat and a film's interfaces are left out.", "known_error": "It usually reads low, and it failed its check on changes. For about 35 chalcogenide glasses and films at room temperature, it gave a median of about 0.75 of the measured value, and 0.6 to 1.15 for eight in ten. Most bulk selenides read about 0.7, as did Ge₂Sb₂Te₅, the best-measured film, while one laboratory's films and two Te-rich glasses mostly read high. It followed the changes among bulk Ge–Ga–Se glasses, but among like tellurides it did worse than assuming none. Other temperatures are unchecked, and many such glasses soften or crystallise below 600 K.", "at_300_k_w_per_m_k": 0.147, "along_x_y_and_z_at_300_k_w_per_m_k": [0.137, 0.155, 0.15], "by_temperature_w_per_m_k": {"100 K": 0.133, "150 K": 0.141, "200 K": 0.144, "250 K": 0.146, "300 K": 0.147, "400 K": 0.148, "500 K": 0.148, "600 K": 0.149}}, "run_times": ["r²SCAN+rVV10 relaxation, perturbation theory and Allen–Feldman sums in our DFT code (100 atoms): 773 s on 16 vCPUs (AMD EPYC)."]}